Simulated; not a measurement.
{"subject": "Segregation of Ar to the coincidence interface of Mo(110) with bcc Ta(110)", "series": ["Guests at the coincidence interface of Mo(110) with bcc Ta(110), in which the guest changes", "Ar at the interfaces of Mo (bcc), in which the other material or the faces that meet changes"], "method": "Plane-wave PAW r²SCAN, at a cutoff of 450 eV, with no spin–orbit coupling, zero-point energy or entropy. The periodic cell has 87 sites and one guest for every 0.63 nm² of the interface, 8.2 Å from its images. Its size is fixed, and its second interface, whose atoms are held, is 13.6 Å away across the Mo. The learned potential PET-MAD proposed forms at the interface from 86 starts. r²SCAN relaxed 7 of those forms, mostly the likeliest to be lowest. The perfect crystal, in a cell of 128 sites, was searched likewise. The starts had the guest both on sites and in holes, and an atom that it replaces goes to the perfect crystal. The interface has more symmetry than the whole cell, so some of the forms that were relaxed may be near copies. Only the lowest of any that match is listed. A guest beside a vacancy wasn't tried, and a large one may lie lower there. Nor was it tried on the sites of the Ta or inside that, where it may lie lower. Relaxations ran to 0.015 eV/Å, looser than the program's default, on 6 k-points with a Gaussian smearing of 0.25 eV. Each energy is a single point on 38 k-points, at a smearing of 0.15 eV, with a search for lower electronic states, extrapolated to no smearing. In those the program solves a few k-points and interpolates to the rest, which isn't its default, and the search's trials take a coarser mesh. The other cells' meshes are about as dense. The other methods are such single points on r²SCAN's lowest structures, scaled to their own volume of Mo: PBEsol (330 eV, lengths × 0.9932) and RPBE (330 eV, lengths × 1.008). Neighbours are an element's atoms up to 1.25 times as far as its nearest. A segregation energy is a form's energy less that of the guest's lowest form in the perfect crystal, so a negative one means that the interface binds it. Whether the guest would dissolve or precipitate isn't tested.", "known_errors": "In our tests on 6 cases at interfaces, twice the area moved the lowest segregation energy by 0.04 eV on average (8% of the mean size, and at most 0.11 eV), and the change in the work of separation by 0.07 eV on average (8% of the mean size, and at most 0.18 eV). Harder searches on other potentials found a form over 0.05 eV lower, in the bulk or at the interface, in none of 20 random cases, and on the faces in 4 of 20. None of those tests had a compound wire or SiO2. ", "lab_check": "Too few measurements could be compared to pass or fail our segregation energies at interfaces. Against the only one, a loosely measured enthalpy at Al's interface with Al₂O₃, r²SCAN bound the guest too weakly, by 57% of the measured size.", "clean_interface": {"method": "r²SCAN", "surface_cells_of_wire_and_partner": [9, 8], "angle_between_their_shortest_lattice_vectors_deg": 19.5, "wire_strain_percent": 0, "partner_principal_strains_percent": [1.1, 1.1], "wire_thickness_A": 13.6, "partner_thickness_A": 9.3, "wire_atoms_in_a_full_layer": 9, "wire_atoms_added_at_the_interface": 1, "wires_outer_layers": [{"atoms": 1, "spacing_from_the_partners_first_layer_A": 0.08}, {"atoms": 9, "spacing_from_the_partners_first_layer_A": 2.32}], "pairs_across_the_interface": {"Mo-Ta": {"shortest_A": 2.66, "within_3.89_A": {"pairs_per_nm2": 64.9, "mean_A": 3.0}}}, "work_of_separation_J_m2": 5.29, "parted_face": "The faces keep the interface's own arrangement or number of atoms, so they aren't both perfect.", "work_of_adhesion_against_a_perfect_face_J_m2": 5.01, "work_of_parting_one_layer_within_the_wire_J_m2": 6.02, "found_by": "learned potentials' searches over translations and the number of the wire's atoms, with the lowest forms relaxed in r²SCAN. The orientation and termination were chosen, and the interface was kept sharp."}, "doubts": ["Some of these results are doubtful; see the notes after them."], "in_the_perfect_crystal": [{"form": "in place of Mo", "r²SCAN": {"site_without_the_guest": {"neighbours": "14 Mo at a mean 2.91 Å", "Voronoi_volume_A3": 15.6}, "guest_to_neighbours_A": {"Mo": [2.77, 2.77, 2.77, 2.77, 2.78, 2.78, 2.78, 2.78, 3.2, 3.2, 3.2, 3.2, 3.2, 3.2]}, "guest_Voronoi_volume_A3": 16.4, "largest_move_of_the_host_A": 0.05, "guest_Bader_charge_e": -0.3}}], "at_the_interface": [{"form": "in place of Mo, 1.0 Å from the plane, towards the Ta (the roomiest site)", "r²SCAN": {"site_without_the_guest": {"neighbours": "4 Mo at a mean 2.96 Å and 7 Ta at a mean 2.81 Å", "Voronoi_volume_A3": 16.6}, "guest_off_that_site_A": 0.46, "guest_to_neighbours_A": {"Ta": [2.49, 2.67, 2.7, 2.72, 2.86, 2.88], "Mo": [2.99, 3.32, 3.53, 3.55]}, "guest_Voronoi_volume_A3": 17.9, "largest_move_of_the_host_A": 0.22, "guest_Bader_charge_e": -0.36, "segregation_energy_eV": -1.36}}, {"form": "in place of Mo, 1.3 Å from the plane", "r²SCAN": {"site_without_the_guest": {"neighbours": "11 Mo at a mean 2.92 Å and 3 Ta at a mean 2.94 Å", "Voronoi_volume_A3": 15.8}, "guest_off_that_site_A": 0.31, "guest_to_neighbours_A": {"Ta": [2.56, 2.6, 3.14], "Mo": [2.74, 2.77, 2.88, 2.88, 2.99, 3.02, 3.14, 3.2, 3.22, 3.32]}, "guest_Voronoi_volume_A3": 16.8, "largest_move_of_the_host_A": 0.13, "guest_Bader_charge_e": -0.31, "segregation_energy_eV": -0.18}}, {"form": "in place of Mo, 1.3 Å from the plane", "r²SCAN": {"site_without_the_guest": {"neighbours": "10 Mo at a mean 2.89 Å and 4 Ta at a mean 3.01 Å", "Voronoi_volume_A3": 15.9}, "guest_off_that_site_A": 0.35, "guest_to_neighbours_A": {"Ta": [2.58, 2.6, 3.03, 3.16], "Mo": [2.81, 2.83, 2.84, 2.85, 3.04, 3.06, 3.2, 3.23, 3.4, 3.42]}, "guest_Voronoi_volume_A3": 17.0, "largest_move_of_the_host_A": 0.14, "guest_Bader_charge_e": -0.31, "segregation_energy_eV": -0.16}}, {"form": "in place of Mo, 1.3 Å from the plane", "r²SCAN": {"site_without_the_guest": {"neighbours": "11 Mo at a mean 2.88 Å and 3 Ta at a mean 3.09 Å", "Voronoi_volume_A3": 15.7}, "guest_to_neighbours_A": {"Mo": [2.5, 2.77, 2.78, 2.86, 2.86, 2.94, 2.98], "Ta": [2.52]}, "guest_Voronoi_volume_A3": 16.5, "largest_move_of_the_host_A": 0.15, "guest_Bader_charge_e": -0.32, "segregation_energy_eV": -0.1}}, {"form": "in place of Mo, 3.5 Å from the plane (the tightest site)", "r²SCAN": {"site_without_the_guest": {"neighbours": "14 Mo at a mean 2.90 Å", "Voronoi_volume_A3": 15.5}, "guest_to_neighbours_A": {"Mo": [2.67, 2.68, 2.79, 2.8, 2.8, 2.8, 2.84, 2.85, 3.11, 3.15, 3.2, 3.21, 3.26, 3.26]}, "guest_Voronoi_volume_A3": 16.4, "largest_move_of_the_host_A": 0.08, "guest_Bader_charge_e": -0.3, "segregation_energy_eV": 0.03}}], "lowest_form": {"segregation_energy_eV": {"r²SCAN": -1.36, "PBEsol": -1.09, "RPBE": -1.1}, "agreement": "The methods agree on the sign. In r²SCAN, PBEsol and RPBE the interface binds the guest. They span 0.27 eV, or 20% of the largest."}, "cohesion": {"method": "The cell is parted between its two materials by 13 Å of vacuum, with a dipole correction, and relaxed. The change in the work of separation is the guest's energy on the faces less that in its lowest form at the interface (Rice and Wang's measure), so a positive one strengthens it and a negative one embrittles it. This is ideal brittle parting, with no plasticity, and it matters only as far as the guest gathers there. r²SCAN relaxed 4 of the potential's forms on the faces. The two materials stay joined at the cell's second interface.", "lab_check": "This sort missed its lab check, of the sign of a guest's effect on adhesion. With the guest in the lowest form that counted on either face, r²SCAN (in some cases r²SCAN+rVV10) had the right sign in 12 of 13 cases where it lowers a measured adhesion, and in 6 of 11 where it raises one (3 of 11 before we found values on oxides' faces unsound, and stopped counting them). With the guest kept on the wire's face those were 9 of 13 and 9 of 11. Most of the measurements are loose, and a bare face can be far more reactive than a real one.", "doubts": ["Some of these results are doubtful; see the notes after them."], "with_the_guest_on_the_face_of_the_wire": {"form": "2.1 Å beyond the outermost plane of the face of Mo, which is only of adatoms, with one Mo site left empty 2.7 Å away", "r²SCAN": {"site_without_the_guest": {"neighbours": "4 Mo at a mean 2.58 Å"}, "guest_off_that_site_A": 2.68, "guest_to_neighbours_A": {"Mo": [3.9, 4.68, 4.73, 4.81, 4.86]}, "largest_move_of_the_host_A": 0.12, "guest_Bader_charge_e": -0.02, "change_in_work_function_eV": 0.54, "segregation_energy_eV": -9.65}, "change_in_work_of_separation_eV_per_guest": {"r²SCAN": -8.29, "PBEsol": -7.94, "RPBE": -8.3}, "at_this_coverage": {"r²SCAN": {"J_m2": -2.1, "percent_of_the_clean_work": -39.7}}, "agreement": "The methods agree on the sign. In r²SCAN, PBEsol and RPBE it lowers the work of separation of the interface. They span 0.36 eV, or 4% of the largest."}, "with_the_guest_on_the_face_of_the_other_material": {"form": "4.2 Å beyond the outermost plane of the face of Ta, with one Mo site left empty on the other face", "r²SCAN": {"site_without_the_guest": {"neighbours": "4 Mo at a mean 2.58 Å"}, "guest_to_neighbours_A": {"Ta": [4.2, 4.93, 5.06, 5.14, 5.24]}, "largest_move_of_the_host_A": 0.12, "guest_Bader_charge_e": -0.02, "change_in_work_function_eV": -0.06, "segregation_energy_eV": -9.65}, "change_in_work_of_separation_eV_per_guest": {"r²SCAN": -8.28, "PBEsol": -7.94, "RPBE": -8.31}, "at_this_coverage": {"r²SCAN": {"J_m2": -2.1, "percent_of_the_clean_work": -39.7}}, "agreement": "The methods agree on the sign. In r²SCAN, PBEsol and RPBE it lowers the work of this parting, which isn't the easiest. They span 0.37 eV, or 4% of the largest."}, "notes_on_the_results": {"doubts": ["The site that is left empty held a loosely bound atom. The value with the guest on the Ta includes that gain, while those of guests that leave no site empty don't."]}}, "structure": {"about": "The lowest form at the interface, relaxed in r²SCAN, in Å, from the guest outwards. The interface is normal to z.", "cell": [[8.186, 0.0, 0.0], [-2.729, 7.718, 0.0], [-0.627, 1.257, 22.919]], "atoms": "Ar 0.00 0.00 0.00; Ta 0.63 0.88 2.24; Ta -1.54 -2.15 -0.39; Ta 1.28 -2.34 -0.39; Ta -2.66 0.44 -0.37; Ta 2.81 0.31 -0.42; Ta -0.67 2.77 -0.42; Mo -0.71 -0.98 -2.73; Ta -2.30 -0.40 2.27; Ta 0.37 -2.34 2.26; Mo 1.12 1.60 -2.69; Mo 2.04 -0.98 -2.71; Mo -1.63 1.61 -2.71; Ta 2.05 2.92 -0.32; Ta -2.17 2.51 2.15; Ta 3.09 -1.20 2.17; Ta 0.44 3.67 2.09; Ta 3.31 1.66 2.09; Mo 0.22 -3.53 -2.68; Mo -3.43 -0.96 -2.68; Ta -2.31 -3.22 2.09; Ta 3.94 -2.25 -0.35; Ta -3.46 2.99 -0.35; Ta -0.85 -1.21 4.45; Ta -0.83 1.67 4.45; Ta 1.88 -0.25 4.44; Mo 0.20 0.31 -4.90; Mo -2.51 -3.53 -2.67; Mo 2.95 -3.57 -2.68; Mo -4.37 1.61 -2.68; Ta 1.87 2.65 4.42; Mo 1.12 -2.27 -4.90; Mo -2.54 0.31 -4.90; Mo -1.61 -2.26 -4.88; Mo 2.93 0.31 -4.90; Mo -0.71 2.88 -4.90; Ta 1.86 -3.16 4.44; Ta -3.59 0.73 4.45; Mo 2.02 2.88 -4.90; Mo 3.84 -2.27 -4.88; Mo -3.44 2.88 -4.88; Ta 4.56 -2.17 4.44; Ta -3.60 3.60 4.43; Ta 0.65 0.65 6.71; Ta -2.13 -0.13 6.73; Ta 0.43 -2.24 6.73; Mo -0.71 -0.99 -7.11; Mo 1.10 1.58 -7.11; Mo 2.02 -0.99 -7.12; Mo -1.63 1.59 -7.12; Ta 3.25 -1.19 6.72; Ta -2.21 2.67 6.76; Ta 0.46 3.53 6.73; Ta 3.30 1.82 6.73; Ta -2.34 -3.03 6.71; Mo 0.19 -3.56 -7.11; Mo -3.44 -0.99 -7.11; Mo -2.53 -3.56 -7.12; Mo 2.93 -3.56 -7.11; Mo -4.36 1.59 -7.11; Mo 0.44 -0.98 9.16; Mo -0.53 1.57 9.08; Mo 0.18 0.29 -9.34; Mo -2.27 -1.12 9.16; Mo 2.20 1.51 9.16; Mo 1.10 -2.29 -9.34; Mo -2.54 0.29 -9.33; Mo -1.63 -2.28 -9.34; Mo -3.21 1.48 9.13; Mo -0.72 2.86 -9.33; Mo 2.92 0.29 -9.34; Mo 3.17 -1.04 9.30; Mo 2.01 2.86 -9.34; Mo -1.34 4.12 9.13; Mo 1.43 4.10 9.16; Mo 3.82 -2.28 -9.35; Mo -3.45 2.86 -9.34; Mo -4.02 4.04 9.08; Mo 1.33 0.28 11.36; Mo -1.37 0.26 11.38; Mo -0.43 -2.32 11.37; Mo 0.45 2.83 11.38; Mo 2.28 -2.32 11.38; Mo -2.26 2.82 11.35; Mo -3.14 -2.35 11.36; Mo -4.08 0.25 11.37; Mo -4.98 2.81 11.37"}, "notes_on_the_results": {"doubts": ["One added Mo atom has entered the first layer of Ta, so this interface isn't quite sharp, and further mixing wasn't tried."]}, "run_times": ["relaxations with the learned potential PET-MAD, which propose the guest's sites, 3 runs (87 to 128 atoms): 95 to 139 s each on 16 vCPUs (AMD EPYC, Intel Xeon).", "r²SCAN relaxation, 19 runs (87 to 129 atoms): 177 to 2,927 s each on 8 vCPUs (AMD EPYC, AMD EPYC 9755, Intel Xeon, Intel Xeon 6975P-C).", "r²SCAN single point, with a search for lower electronic states, in the DFT code (128 atoms): 340 s on 16 vCPUs (AMD EPYC).", "r²SCAN single point, with a search for lower electronic states, in the DFT code, 3 runs (87 to 128 atoms): 34 to 66 s each on one H100.", "PBEsol stresses of the perfect crystal, for its lattice, in the DFT code (1 atoms): 5 s on 16 vCPUs (AMD EPYC).", "PBEsol single point, with a search for lower electronic states, in the DFT code (128 atoms): 483 s on 16 vCPUs (Intel Xeon Platinum 8488C).", "PBEsol single point, with a search for lower electronic states, in the DFT code (128 atoms): 21 s on one H200.", "RPBE stresses of the perfect crystal, for its lattice, in the DFT code (1 atoms): 4 s on 16 vCPUs (AMD EPYC).", "RPBE single point, with a search for lower electronic states, in the DFT code (128 atoms): 163 s on 16 vCPUs (AMD EPYC).", "RPBE single point, with a search for lower electronic states, in the DFT code (128 atoms): 17 s on one H100.", "r²SCAN single point, with a search for lower electronic states, in the DFT code, 8 runs (87 atoms): 659 to 1,183 s each on 8 vCPUs (AMD EPYC, AMD EPYC 9755).", "PBEsol single point, with a search for lower electronic states, in the DFT code, 5 runs (87 atoms): 369 to 647 s each on 8 vCPUs (AMD EPYC, AMD EPYC 9755, Intel Xeon).", "RPBE single point, with a search for lower electronic states, in the DFT code, 5 runs (87 atoms): 465 to 1,343 s each on 8 vCPUs (AMD EPYC, AMD EPYC 9755, Intel Xeon, Intel Xeon 6975P-C).", "r²SCAN single point, with a search for lower electronic states, in the DFT code, in which at least one calculation stopped for want of memory, 3 runs (87 atoms): 202 to 2,020 s each on 8 vCPUs (AMD EPYC, AMD EPYC 9755).", "r²SCAN single point, with a search for lower electronic states, in the DFT code (87 atoms): 54 s on one H200."]}